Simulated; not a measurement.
{"series": "Responses to fields and strains: Hf0.5Zr0.5O2 with n uncompensated anion vacancies, in a cell of 32 formula units, as a (001) film at 0% strain", "what_changes": "the number n", "about": "These values are gathered from the members' own records, and the series may have further members that aren't given here. A pair of members is compared in the methods that have both. The methods disagree on it if two put it in opposite orders, each by more than any stated margin, and it's otherwise too close to tell if one is within that margin. Signs are counted likewise. A percentage is null where the mean size is within the margin. Agreement between methods doesn't show that they're right.", "quantities": [{"quantity": "the polar phase's static permittivity normal to the film", "methods_and_checks": ["DFT, for one domain at 0 K, from structures that the learned potential PET-MAD proposed. Each functional has its own relaxations. Against measurements, the static permittivity of stress-free cells in r²SCAN+rVV10 had errors of −31 to +145% (8 values) in HfO2 and its alloys and −11 to +27% (6 values) in ZrO2 and its alloys."], "members": [{"member": "n = 0 (Hf16Zr16O64)", "r²SCAN+rVV10": 23.8, "r²SCAN": 24.6, "PBEsol": 24.6, "LDA": 23.0}, {"member": "n = 1 (Hf16Zr16O63)", "r²SCAN+rVV10": 23.8, "r²SCAN": 24.6, "PBEsol": 24.6, "LDA": 23.1}, {"member": "n = 2 (Hf16Zr16O62)", "r²SCAN+rVV10": 23.6, "r²SCAN": 24.3, "PBEsol": 24.4, "LDA": 22.9}], "agreement": {"margin": 0.2, "all methods": {"on_each_member's_sign": {"agree": 3, "disagree": 0}, "on_each_pair's_order": {"agree": 0, "disagree": 0, "too_close_to_tell": 3}}, "r²SCAN against r²SCAN+rVV10": {"on_each_member's_sign": {"agree": 3, "disagree": 0}, "on_each_pair's_order": {"agree": 0, "disagree": 0, "too_close_to_tell": 3}, "mean_difference": 0.767, "mean_absolute_difference_as_percent_of_the_mean_size": 3.2, "mean_absolute_difference_in_changes_between_members_as_percent_of_their_mean_size": null}, "PBEsol against r²SCAN+rVV10": {"on_each_member's_sign": {"agree": 3, "disagree": 0}, "on_each_pair's_order": {"agree": 0, "disagree": 0, "too_close_to_tell": 3}, "mean_difference": 0.8, "mean_absolute_difference_as_percent_of_the_mean_size": 3.4, "mean_absolute_difference_in_changes_between_members_as_percent_of_their_mean_size": null}, "LDA against r²SCAN+rVV10": {"on_each_member's_sign": {"agree": 3, "disagree": 0}, "on_each_pair's_order": {"agree": 0, "disagree": 0, "too_close_to_tell": 3}, "mean_difference": -0.733, "mean_absolute_difference_as_percent_of_the_mean_size": 3.1, "mean_absolute_difference_in_changes_between_members_as_percent_of_their_mean_size": null}}}, {"quantity": "the polar phase's e33, in C/m²", "methods_and_checks": ["DFT, for one domain at 0 K, from structures that the learned potential PET-MAD proposed. Each functional has its own relaxations. Signs are for an axis along the polarisation, as counted from the fluorite structure. This quantity wasn't checked against measurements in HfO2 or ZrO2."], "members": [{"member": "n = 0 (Hf16Zr16O64)", "r²SCAN+rVV10": -1.52, "r²SCAN": -1.38, "PBEsol": -1.44, "LDA": -1.61}, {"member": "n = 1 (Hf16Zr16O63)", "r²SCAN+rVV10": -1.69, "r²SCAN": -1.52, "PBEsol": -1.61, "LDA": -1.8}, {"member": "n = 2 (Hf16Zr16O62)", "r²SCAN+rVV10": -1.84, "r²SCAN": -1.66, "PBEsol": -1.76, "LDA": -1.97}], "agreement": {"margin": 0.015, "all methods": {"on_each_member's_sign": {"agree": 3, "disagree": 0}, "on_each_pair's_order": {"agree": 3, "disagree": 0}}, "r²SCAN against r²SCAN+rVV10": {"on_each_member's_sign": {"agree": 3, "disagree": 0}, "on_each_pair's_order": {"agree": 3, "disagree": 0}, "mean_difference": 0.163, "mean_absolute_difference_as_percent_of_the_mean_size": 9.7, "mean_absolute_difference_in_changes_between_members_as_percent_of_their_mean_size": 12.5}, "PBEsol against r²SCAN+rVV10": {"on_each_member's_sign": {"agree": 3, "disagree": 0}, "on_each_pair's_order": {"agree": 3, "disagree": 0}, "mean_difference": 0.08, "mean_absolute_difference_as_percent_of_the_mean_size": 4.8, "mean_absolute_difference_in_changes_between_members_as_percent_of_their_mean_size": 0.0}, "LDA against r²SCAN+rVV10": {"on_each_member's_sign": {"agree": 3, "disagree": 0}, "on_each_pair's_order": {"agree": 3, "disagree": 0}, "mean_difference": -0.11, "mean_absolute_difference_as_percent_of_the_mean_size": 6.5, "mean_absolute_difference_in_changes_between_members_as_percent_of_their_mean_size": 12.5}}}, {"quantity": "the polar phase's d33 with its plane clamped, in pm/V", "methods_and_checks": ["DFT, for one domain at 0 K, from structures that the learned potential PET-MAD proposed. Each functional has its own relaxations. Signs are for an axis along the polarisation, as counted from the fluorite structure. This quantity wasn't checked against measurements in HfO2 or ZrO2."], "members": [{"member": "n = 0 (Hf16Zr16O64)", "r²SCAN+rVV10": -3.88, "r²SCAN": -3.49, "PBEsol": -3.83, "LDA": -4.16}, {"member": "n = 1 (Hf16Zr16O63)", "r²SCAN+rVV10": -4.54, "r²SCAN": -4.03, "PBEsol": -4.49, "LDA": -4.92}, {"member": "n = 2 (Hf16Zr16O62)", "r²SCAN+rVV10": -5.23, "r²SCAN": -4.61, "PBEsol": -5.19, "LDA": -5.76}], "agreement": {"margin": 0.05, "all methods": {"on_each_member's_sign": {"agree": 3, "disagree": 0}, "on_each_pair's_order": {"agree": 3, "disagree": 0}}, "r²SCAN against r²SCAN+rVV10": {"on_each_member's_sign": {"agree": 3, "disagree": 0}, "on_each_pair's_order": {"agree": 3, "disagree": 0}, "mean_difference": 0.507, "mean_absolute_difference_as_percent_of_the_mean_size": 11.1, "mean_absolute_difference_in_changes_between_members_as_percent_of_their_mean_size": 17.0}, "PBEsol against r²SCAN+rVV10": {"on_each_member's_sign": {"agree": 3, "disagree": 0}, "on_each_pair's_order": {"agree": 3, "disagree": 0}, "mean_difference": 0.0467, "mean_absolute_difference_as_percent_of_the_mean_size": 1.0, "mean_absolute_difference_in_changes_between_members_as_percent_of_their_mean_size": 0.7}, "LDA against r²SCAN+rVV10": {"on_each_member's_sign": {"agree": 3, "disagree": 0}, "on_each_pair's_order": {"agree": 3, "disagree": 0}, "mean_difference": -0.397, "mean_absolute_difference_as_percent_of_the_mean_size": 8.7, "mean_absolute_difference_in_changes_between_members_as_percent_of_their_mean_size": 18.5}}}, {"quantity": "the tetragonal phase's static permittivity normal to the film, with its fourfold axis in the film's plane", "methods_and_checks": ["DFT, for one domain at 0 K, from structures that the learned potential PET-MAD proposed. Each functional has its own relaxations. Against measurements, the static permittivity of stress-free cells in r²SCAN+rVV10 had errors of −31 to +145% (8 values) in HfO2 and its alloys and −11 to +27% (6 values) in ZrO2 and its alloys."], "members": [{"member": "n = 0 (Hf16Zr16O64)", "r²SCAN+rVV10": 91.2, "r²SCAN": 117.8, "PBEsol": 100.1, "LDA": 71.7}, {"member": "n = 1 (Hf16Zr16O63)", "r²SCAN+rVV10": 93.6, "r²SCAN": 124.0, "PBEsol": 105.4, "LDA": 74.8}, {"member": "n = 2 (Hf16Zr16O62)", "r²SCAN+rVV10": 92.8, "r²SCAN": 115.7, "PBEsol": 105.0, "LDA": 76.0}], "agreement": {"margin": 0.8, "all methods": {"on_each_member's_sign": {"agree": 3, "disagree": 0}, "on_each_pair's_order": {"agree": 1, "disagree": 2}}, "r²SCAN against r²SCAN+rVV10": {"on_each_member's_sign": {"agree": 3, "disagree": 0}, "on_each_pair's_order": {"agree": 1, "disagree": 1, "too_close_to_tell": 1}, "mean_difference": 26.6, "mean_absolute_difference_as_percent_of_the_mean_size": 28.8, "mean_absolute_difference_in_changes_between_members_as_percent_of_their_mean_size": 312.5}, "PBEsol against r²SCAN+rVV10": {"on_each_member's_sign": {"agree": 3, "disagree": 0}, "on_each_pair's_order": {"agree": 2, "disagree": 0, "too_close_to_tell": 1}, "mean_difference": 11.0, "mean_absolute_difference_as_percent_of_the_mean_size": 11.9, "mean_absolute_difference_in_changes_between_members_as_percent_of_their_mean_size": 137.5}, "LDA against r²SCAN+rVV10": {"on_each_member's_sign": {"agree": 3, "disagree": 0}, "on_each_pair's_order": {"agree": 2, "disagree": 0, "too_close_to_tell": 1}, "mean_difference": -18.4, "mean_absolute_difference_as_percent_of_the_mean_size": 19.8, "mean_absolute_difference_in_changes_between_members_as_percent_of_their_mean_size": 112.5}}}, {"quantity": "the monoclinic phase's static permittivity normal to the film, with its long axis (when stress-free) along the film's normal and its twofold axis in the film's plane", "methods_and_checks": ["DFT, for one domain at 0 K, from structures that the learned potential PET-MAD proposed. Each functional has its own relaxations. Against measurements, the static permittivity of stress-free cells in r²SCAN+rVV10 had errors of −31 to +145% (8 values) in HfO2 and its alloys and −11 to +27% (6 values) in ZrO2 and its alloys."], "members": [{"member": "n = 0 (Hf16Zr16O64)", "r²SCAN+rVV10": 15.4, "r²SCAN": 15.8, "PBEsol": 16.1, "LDA": 15.2}, {"member": "n = 1 (Hf16Zr16O63)", "r²SCAN+rVV10": 15.4, "r²SCAN": 15.7, "PBEsol": 16.0, "LDA": 15.2}, {"member": "n = 2 (Hf16Zr16O62)", "r²SCAN+rVV10": 15.7, "r²SCAN": 16.0, "PBEsol": 16.4, "LDA": 15.6}], "agreement": {"margin": 0.2, "all methods": {"on_each_member's_sign": {"agree": 3, "disagree": 0}, "on_each_pair's_order": {"agree": 1, "disagree": 0, "too_close_to_tell": 2}}, "r²SCAN against r²SCAN+rVV10": {"on_each_member's_sign": {"agree": 3, "disagree": 0}, "on_each_pair's_order": {"agree": 1, "disagree": 0, "too_close_to_tell": 2}, "mean_difference": 0.333, "mean_absolute_difference_as_percent_of_the_mean_size": 2.2, "mean_absolute_difference_in_changes_between_members_as_percent_of_their_mean_size": null}, "PBEsol against r²SCAN+rVV10": {"on_each_member's_sign": {"agree": 3, "disagree": 0}, "on_each_pair's_order": {"agree": 2, "disagree": 0, "too_close_to_tell": 1}, "mean_difference": 0.667, "mean_absolute_difference_as_percent_of_the_mean_size": 4.3, "mean_absolute_difference_in_changes_between_members_as_percent_of_their_mean_size": null}, "LDA against r²SCAN+rVV10": {"on_each_member's_sign": {"agree": 3, "disagree": 0}, "on_each_pair's_order": {"agree": 2, "disagree": 0, "too_close_to_tell": 1}, "mean_difference": -0.167, "mean_absolute_difference_as_percent_of_the_mean_size": 1.1, "mean_absolute_difference_in_changes_between_members_as_percent_of_their_mean_size": null}}}]}